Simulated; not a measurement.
{"formula": "MgGeF4", "space_group": "C2", "property": "band gap", "method": {"name": "HSE06, without phonons or spin–orbit coupling, but for the values that name the coupling", "program": "dft", "known_error": "In our tests on ten ionic halides to which it gave 4 to 6 eV, HSE06 was 1.1 to 2.6 eV narrower than the measured band gap."}, "values": {"band_gap_eV": 5.67, "gap_type": "direct", "valence_top_at": "Γ", "conduction_bottom_at": "Γ", "least_direct_gap_eV": 5.67, "band_gap_with_spin_orbit_eV": 5.67}, "structure": {"cell": {"a": 13.432, "b": 5.554, "c": 4.689, "beta": 110.22}, "sites": [["Mg", "2a", 0, 0, 0], ["Mg", "2b", 0, 0.4521, 0.5], ["Ge", "4c", 0.1938, 0.8059, 0.6624], ["F", "4c", 0.0592, 0.7438, 0.3224], ["F", "4c", 0.063, 0.2302, 0.3086], ["F", "4c", 0.1321, 0.9841, 0.8923], ["F", "4c", 0.1454, 0.5323, 0.8095]], "relaxed_in": "r²SCAN+rVV10", "starting_structure": "a calculated one from the Alexandria database"}, "ground_state": {"method": "r²SCAN+rVV10", "program": "dft", "energy_above_hull_meV_per_atom": 92, "band_gap_eV": 4.87, "magnetic_order": "none"}, "notes_on_the_results": {"notes": ["Spin–orbit coupling doesn't change the gap in r²SCAN on this structure, and so is taken not to change HSE06's.", "The remaining notes are on the crystal's structure and ground state.", "The crystal's relaxation began in space group P1 with 12 atoms in the primitive cell, and ended within 0.03 Å of the higher symmetry of space group C2."]}, "run_times": {"this_property": ["HSE06 single point with band energies (12 atoms, 36 k-points, bands at 5 k-points): 21 s on 16 vCPUs (AMD EPYC).", "r²SCAN single point (12 atoms, 72 k-points): 15 s on 4 vCPUs (AMD EPYC).", "r²SCAN single point (12 atoms, 240 k-points): 11 s on 16 vCPUs (AMD EPYC).", "r²SCAN single point with band energies (12 atoms, 72 k-points, bands at 214 k-points): 12 s on 16 vCPUs (AMD EPYC).", "r²SCAN single point with band energies (12 atoms, 72 k-points, bands at 7 k-points): 12 s on 4 vCPUs (AMD EPYC).", "r²SCAN+SOC single point with band energies (12 atoms, 72 k-points, with a search for the band edges over many further k-points): 36 s on 16 vCPUs (AMD EPYC).", "Together these used 23 vCPU-minutes.", "Of these, the runs added for a study of the band edges with spin–orbit coupling (methods run: r²SCAN, r²SCAN+SOC) used 18 vCPU-minutes.", "A calculation may also rest on runs that weren't added for it."]}}